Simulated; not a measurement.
{"formula": "K3PdHS2O6Cl2", "space_group": "Cmc2_1", "property": "large polarons", "method": {"name": "r²SCAN, by Fröhlich's model and Feynman's solution of it, from the band masses, the Born charges and the vibrations at Γ", "program": "dft", "known_error": "In our tests on six simple semiconductors and halides, the electrons' coupling lay within 20% of the value that follows from measurements in five (listed by Devreese, arXiv:cond-mat/0004497) and was half of it in CuCl (whose measured phonon we took from memory), and holes, edges of d or f bands and compounds of Pb, Bi or Po weren't tested."}, "notes": ["Masses are in electron masses, at the polar phonons' energy from each band edge, and α is the Fröhlich coupling. The model leaves out short-range forces, which can trap a carrier whatever its α.", "Here k is in the reciprocal vectors of the cell that is given.", "The remaining notes are on the crystal's structure and ground state.", "In our tests on compounds of Rh, Ir, Pd, Pt or Au with oxygen or a halogen, the gap in r²SCAN was typically 30 to 50% narrower than HSE06's, which may itself be too wide."], "caution": "Some of these results are doubtful; see the notes after them.", "structure": {"cell": {"a": 15.113, "b": 10.405, "c": 7.034}, "sites": [["K", "4a", 0, 0.1226, 0], ["K", "8b", 0.2232, 0.3571, 0.1813], ["Pd", "4a", 0, 0.2495, 0.5257], ["H", "4a", 0, 0.4924, 0.7517], ["S", "8b", 0.1091, 0.3544, 0.6822], ["Cl", "8b", 0.1119, 0.1191, 0.3752], ["O", "8b", 0.0787, 0.4882, 0.7459], ["O", "8b", 0.1286, 0.2763, 0.8534], ["O", "8b", 0.1897, 0.3745, 0.5691]], "relaxed_in": "r²SCAN", "starting_structure": "a calculated one from the Materials Project"}, "values": {"electron_frohlich_coupling": null, "electron_polaron_binding_meV": null, "electron_polaron_mass_m_e": null, "hole_frohlich_coupling": null, "hole_polaron_binding_meV": null, "hole_polaron_mass_m_e": null, "mean_longitudinal_polar_phonon_meV": null}, "ground_state": {"method": "r²SCAN", "program": "dft", "energy_above_hull_meV_per_atom": 62, "magnetic_order": "none"}, "notes_on_the_results": {"notes": ["A vibration at Γ is imaginary, at 540i cm⁻¹, so the crystal would distort. That vibration's kinetic energy is 57% H, 23% S and 18% O.", "ε∞ is 2.70. What follows is for the undistorted crystal, and leaves out any vibration that stays imaginary with the long wave's own field. By the others, 1/ε∞ − 1/ε₀, as a mean over directions, is 0.199. The longitudinal polar modes that screen most lie between 12 and 129 meV. One mean stands for them only roughly. Of all this, only ε∞ counts as a value.", "Electrons, at the zone-boundary point k = (1, 0, 0): the conductivity mass is 1.4, and α uses ⟨√m⟩² = 1.5. Summed over the polar modes, α is 5.43, and with a mean phonon of 32 meV the length √(ħ/2mω) is 9.1 Å. The polaron is bound by 186 meV, and its mass is 9.2. With the band's anisotropy, the coupling is taken to add to the polaron's mass as α = 5.97 would in a round band. The polaron's mass is unsure, since at so strong a coupling it rises steeply with any error in α, and the carrier may trap itself. None of these numbers for the electrons counts as a value, since the crystal would distort.", "Holes, at Γ: the conductivity mass is 13, and α uses ⟨√m⟩² = 19. Summed over the polar modes, α is 19.23, and with a mean phonon of 32 meV the length √(ħ/2mω) is 2.5 Å. The polaron is bound by 1360 meV, and its mass is 160000. With the band's anisotropy, the coupling is taken to add to the polaron's mass as α = 28.34 would in a round band. By direction and band, the masses run from about 5.1 to 53 or more, so one mass stands for them only roughly. The polaron's binding and mass are unsure, since so strongly coupled a carrier may well trap itself and hop, which a large polaron's model doesn't describe. None of these numbers for the holes counts as a value, since the crystal would distort."]}, "run_times": {"this_property": ["r²SCAN DFPT Γ-point phonons, permittivity and Born charges with their ground state (30 atoms, 36 k-points, further k-points of its own for the field's response): 5.0 min on 16 vCPUs (Intel Xeon).", "r²SCAN single point with band energies, 2 runs (30 atoms, 24 k-points, bands at 56 k-points): 39 to 49 s each on 16 vCPUs (Intel Xeon).", "Together these used 1.7 vCPU-hours."]}}